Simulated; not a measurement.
{"series": "Ions by the loss of Me from InMe₃₋ₙBrₙ, in the gas", "what_changes": "the number of Me ligands that Br replaces, n", "about": "These values are gathered from the members' own records, and the series may have further members that aren't given here. A pair of members is compared in the methods that have both. The methods disagree on it if two put it in opposite orders, each by more than any stated margin, and it's otherwise too close to tell if one is within that margin. Signs are counted likewise. A percentage is null where the mean size is within the margin. Agreement between methods doesn't show that they're right.", "quantities": [{"quantity": "the threshold at 0 K of dissociative attachment, with the electron on what is lost, in eV", "methods_and_checks": ["A threshold is the least energy that an electron has to bring for the parts at rest, with no barrier or resonance calculated, and a negative one means that the step gives out energy. Single points in PySCF, in a triple-zeta basis with diffuse functions (quadruple zeta for CCSD(T)), on ωB97X-D3(BJ) structures, with a shared spin–orbit shift and, unless the value is vertical, zero-point energy. A member may never have been made. Each ion has the lowest form that any start reached. Other isomers weren't searched for, and may lie lower. Thresholds of attachment aren't checked against measurements."], "members": [{"member": "e⁻ + InMe3 → InMe2 + CH3⁻", "ωB97M-V": 2.68, "PBE0-D3(BJ)": 2.67, "r²SCAN-D4": 2.55, "B2GP-PLYP-D3(BJ)": 2.67, "CCSD(T)": 2.66}, {"member": "e⁻ + InMe2Br → InMeBr + CH3⁻", "ωB97M-V": 2.63, "PBE0-D3(BJ)": 2.61, "r²SCAN-D4": 2.48, "B2GP-PLYP-D3(BJ)": 2.61, "CCSD(T)": 2.6}, {"member": "e⁻ + InMeBr2 → InBr2 + CH3⁻", "ωB97M-V": 2.58, "PBE0-D3(BJ)": 2.57, "r²SCAN-D4": 2.46, "B2GP-PLYP-D3(BJ)": 2.57, "CCSD(T)": 2.57}], "agreement": {"margin": 0.05, "all methods": {"on_each_member's_sign": {"agree": 3, "disagree": 0}, "on_each_pair's_order": {"agree": 1, "disagree": 0, "too_close_to_tell": 2}}, "PBE0-D3(BJ) against ωB97M-V": {"on_each_member's_sign": {"agree": 3, "disagree": 0}, "on_each_pair's_order": {"agree": 1, "disagree": 0, "too_close_to_tell": 2}, "mean_difference": -0.0133, "mean_absolute_difference_as_percent_of_the_mean_size": 0.5, "mean_absolute_difference_in_changes_between_members_as_percent_of_their_mean_size": 10.0}, "r²SCAN-D4 against ωB97M-V": {"on_each_member's_sign": {"agree": 3, "disagree": 0}, "on_each_pair's_order": {"agree": 1, "disagree": 0, "too_close_to_tell": 2}, "mean_difference": -0.133, "mean_absolute_difference_as_percent_of_the_mean_size": 5.1, "mean_absolute_difference_in_changes_between_members_as_percent_of_their_mean_size": 30.0}, "B2GP-PLYP-D3(BJ) against ωB97M-V": {"on_each_member's_sign": {"agree": 3, "disagree": 0}, "on_each_pair's_order": {"agree": 1, "disagree": 0, "too_close_to_tell": 2}, "mean_difference": -0.0133, "mean_absolute_difference_as_percent_of_the_mean_size": 0.5, "mean_absolute_difference_in_changes_between_members_as_percent_of_their_mean_size": 10.0}, "CCSD(T) against ωB97M-V": {"on_each_member's_sign": {"agree": 3, "disagree": 0}, "on_each_pair's_order": {"agree": 1, "disagree": 0, "too_close_to_tell": 2}, "mean_difference": -0.02, "mean_absolute_difference_as_percent_of_the_mean_size": 0.8, "mean_absolute_difference_in_changes_between_members_as_percent_of_their_mean_size": 20.0}}}, {"quantity": "the threshold at 0 K of dissociative ionisation, in eV", "methods_and_checks": ["A threshold is the least energy that an electron has to bring for the parts at rest, with no barrier or resonance calculated, and a negative one means that the step gives out energy. Single points in PySCF, in a triple-zeta basis with diffuse functions (quadruple zeta for CCSD(T)), on ωB97X-D3(BJ) structures, with a shared spin–orbit shift and, unless the value is vertical, zero-point energy. A member may never have been made. Each ion has the lowest form that any start reached. Other isomers weren't searched for, and may lie lower. The check that follows covers only the members that are marked as within it. On 16 measured thresholds of dissociative ionisation (of halomethanes, three hydrides and three carbonyls), ωB97M-V is off by a mean of 0.25 eV (2.1%), which passes the limit of 3% that was set beforehand, as do its trends."], "members": [{"member": "e⁻ + InMe3 → InMe2⁺ + CH3 + 2 e⁻", "ωB97M-V": 8.55, "PBE0-D3(BJ)": 8.41, "r²SCAN-D4": 8.31, "B2GP-PLYP-D3(BJ)": 8.41, "CCSD(T)": 8.57}, {"member": "e⁻ + InMe2Br → InMeBr⁺ + CH3 + 2 e⁻", "ωB97M-V": 9.5, "PBE0-D3(BJ)": 9.37, "r²SCAN-D4": 9.28, "B2GP-PLYP-D3(BJ)": 9.37, "CCSD(T)": 9.5}, {"member": "e⁻ + InMeBr2 → InBr2⁺ + CH3 + 2 e⁻", "ωB97M-V": 10.43, "PBE0-D3(BJ)": 10.33, "r²SCAN-D4": 10.25, "B2GP-PLYP-D3(BJ)": 10.33, "CCSD(T)": 10.43}], "agreement": {"margin": 0.05, "all methods": {"on_each_member's_sign": {"agree": 3, "disagree": 0}, "on_each_pair's_order": {"agree": 3, "disagree": 0}}, "PBE0-D3(BJ) against ωB97M-V": {"on_each_member's_sign": {"agree": 3, "disagree": 0}, "on_each_pair's_order": {"agree": 3, "disagree": 0}, "mean_difference": -0.123, "mean_absolute_difference_as_percent_of_the_mean_size": 1.3, "mean_absolute_difference_in_changes_between_members_as_percent_of_their_mean_size": 2.1}, "r²SCAN-D4 against ωB97M-V": {"on_each_member's_sign": {"agree": 3, "disagree": 0}, "on_each_pair's_order": {"agree": 3, "disagree": 0}, "mean_difference": -0.213, "mean_absolute_difference_as_percent_of_the_mean_size": 2.2, "mean_absolute_difference_in_changes_between_members_as_percent_of_their_mean_size": 3.2}, "B2GP-PLYP-D3(BJ) against ωB97M-V": {"on_each_member's_sign": {"agree": 3, "disagree": 0}, "on_each_pair's_order": {"agree": 3, "disagree": 0}, "mean_difference": -0.123, "mean_absolute_difference_as_percent_of_the_mean_size": 1.3, "mean_absolute_difference_in_changes_between_members_as_percent_of_their_mean_size": 2.1}, "CCSD(T) against ωB97M-V": {"on_each_member's_sign": {"agree": 3, "disagree": 0}, "on_each_pair's_order": {"agree": 3, "disagree": 0}, "mean_difference": 0.00667, "mean_absolute_difference_as_percent_of_the_mean_size": 0.1, "mean_absolute_difference_in_changes_between_members_as_percent_of_their_mean_size": 1.1}}}, {"quantity": "the threshold at 0 K of dissociative attachment, with the electron on what remains, in eV", "methods_and_checks": ["A threshold is the least energy that an electron has to bring for the parts at rest, with no barrier or resonance calculated, and a negative one means that the step gives out energy. Single points in PySCF, in a triple-zeta basis with diffuse functions (quadruple zeta for CCSD(T)), on ωB97X-D3(BJ) structures, with a shared spin–orbit shift and, unless the value is vertical, zero-point energy. A member may never have been made. Each ion has the lowest form that any start reached. Other isomers weren't searched for, and may lie lower. Thresholds of attachment aren't checked against measurements."], "members": [{"member": "e⁻ + InMe3 → InMe2⁻ + CH3", "ωB97M-V": 1.5, "PBE0-D3(BJ)": 1.44, "r²SCAN-D4": 1.25, "B2GP-PLYP-D3(BJ)": 1.39, "CCSD(T)": 1.39}, {"member": "e⁻ + InMe2Br → InMeBr⁻ + CH3", "ωB97M-V": 0.51, "PBE0-D3(BJ)": 0.48, "r²SCAN-D4": 0.32, "B2GP-PLYP-D3(BJ)": 0.41, "CCSD(T)": 0.43}, {"member": "e⁻ + InMeBr2 → InBr2⁻ + CH3", "ωB97M-V": -0.67, "PBE0-D3(BJ)": -0.71, "r²SCAN-D4": -0.87, "B2GP-PLYP-D3(BJ)": -0.8, "CCSD(T)": -0.75}], "agreement": {"margin": 0.05, "all methods": {"on_each_member's_sign": {"agree": 3, "disagree": 0}, "on_each_pair's_order": {"agree": 3, "disagree": 0}}, "PBE0-D3(BJ) against ωB97M-V": {"on_each_member's_sign": {"agree": 3, "disagree": 0}, "on_each_pair's_order": {"agree": 3, "disagree": 0}, "mean_difference": -0.0433, "mean_absolute_difference_as_percent_of_the_mean_size": 4.9, "mean_absolute_difference_in_changes_between_members_as_percent_of_their_mean_size": 1.4}, "r²SCAN-D4 against ωB97M-V": {"on_each_member's_sign": {"agree": 3, "disagree": 0}, "on_each_pair's_order": {"agree": 3, "disagree": 0}, "mean_difference": -0.213, "mean_absolute_difference_as_percent_of_the_mean_size": 23.9, "mean_absolute_difference_in_changes_between_members_as_percent_of_their_mean_size": 2.8}, "B2GP-PLYP-D3(BJ) against ωB97M-V": {"on_each_member's_sign": {"agree": 3, "disagree": 0}, "on_each_pair's_order": {"agree": 3, "disagree": 0}, "mean_difference": -0.113, "mean_absolute_difference_as_percent_of_the_mean_size": 12.7, "mean_absolute_difference_in_changes_between_members_as_percent_of_their_mean_size": 1.4}, "CCSD(T) against ωB97M-V": {"on_each_member's_sign": {"agree": 3, "disagree": 0}, "on_each_pair's_order": {"agree": 3, "disagree": 0}, "mean_difference": -0.09, "mean_absolute_difference_as_percent_of_the_mean_size": 10.1, "mean_absolute_difference_in_changes_between_members_as_percent_of_their_mean_size": 1.4}}}]}